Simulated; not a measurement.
{"material": "amorphous Al₀.₈Sn₀.₂O₁.₆ on GaN", "family": "amorphous insulators on GaN and silicon carbide", "design": {"channel": "GaN", "host": "Al", "guest": "Sn", "share": 0.2, "nitrogen": 0}, "what": "one periodic stack of amorphous Al₀.₈Sn₀.₂O₁.₆ and GaN(0001), with two interfaces", "formula": "Al40Ga120Sn10H18N120O89", "method": "Quenched from the melt with the learned potential PET-MAD, and partly relaxed in r²SCAN with the channel's inner planes held. The barriers use this stack's line-up, HSE06 edges for the channel, and dielectric-dependent PBE0 edges for the vibrating glass. The channel is two mirrored halves, whose backs are capped with hydrogen and face each other across a gap.", "check_against_measurements": {"summary": "Barriers for holes were compared with 18 photoemission values from three groups, mostly of simple oxides on GaN. A change of insulator within one group's values was 0.63 eV off, against 1.03 eV for predicting no change, but among the metal oxides alone it was hardly better than predicting no change. Barriers for electrons failed the same check (1.6 eV off, no better than no change), and oxynitrides, the interface's own dipole and the other properties are unchecked.", "properties": {"barrier for holes": {"bar": "missed, with an error in a change of 0.63 eV, where 0.5 was allowed and predicting no change gives 1.03", "least_change_taken_as_resolved": "0.65 eV"}}, "failed": {"barrier for electrons": "an error in a change of 1.63 eV, against a bar of 0.50 and 1.60 for predicting no change"}}, "known_limit": "Against 12 measured cases on GaN and SiC, ten of this method's conduction edges were within about 0.8 eV, as often high as low. MgO's was about 3 eV too low, and that of an oxide of Al and Ti 1.5 eV too high. So a change in the barrier for electrons between insulators was no better than predicting none.", "caveats": ["By our own rule, a cell is partly crystallised if its cations' strongest Bragg peak is over half a perfect crystal's. Glassy ones have 0.15 to 0.4 of it, and some lie between.", "The hybrid's gaps of these glasses can miss those of real films by about 2 eV either way. Silica's is 9.9 eV against a measured 8.9 (Afanas'ev and Stesmans, 2000), and MgO's barriers on GaN are 2.3 eV for holes and 0.1 for electrons, against a measured 1.2 and 2.8 (Supardan and colleagues, 2019)."], "against_photoemission": "This very pair wasn't compared. In the check's Al₂O₃ on GaN, the insulator's conduction edge over the channel's valence edge is 0.13 eV above the median of 3 series of measurements (whose values span 0.8 eV), and the barrier for holes is within 0.1 eV of the median of 2 series of measurements (whose values span 0.8 eV). This design may miss by another amount.", "quench_ps": 13.8, "partly_crystallised": false, "strongest_bragg_peak_of_the_cations": 0.257, "barriers_ev": {"electrons": 1.184, "holes": 1.147}, "r2scan_gap_at_one_k_point_ev": 1.657, "largest_force_left_ev_angstrom": 0.067, "structure_from_learned_potential": {"lattice_angstrom": [[9.567, 5.524, 0.0], [-9.567, 5.524, 0.0], [0.0, 0.0, 47.577]], "sites_fractional": [["Ga", 0.0042, 0.5019, 0.5899], ["Ga", 0.1701, 0.8347, 0.5863], ["Ga", 0.9947, 0.9948, 0.5883], ["Ga", 0.1602, 0.3258, 0.5921], ["Ga", 0.3357, 0.6695, 0.5897], ["Ga", 0.3384, 0.1708, 0.5893], ["Ga", 0.5074, 0.5049, 0.5928], ["Ga", 0.6671, 0.8415, 0.5911], ["Ga", 0.5003, 0.0045, 0.5894], ["Ga", 0.6682, 0.3353, 0.5924], ["Ga", 0.8399, 0.6688, 0.5872], ["Ga", 0.8305, 0.1709, 0.5895], ["N", 0.1688, 0.6664, 0.5754], ["N", 0.3343, 0.0039, 0.5751], ["N", 0.166, 0.1645, 0.5775], ["N", 0.3332, 0.4964, 0.5796], ["N", 0.5006, 0.836, 0.5758], ["N", 0.5031, 0.3391, 0.5767], ["N", 0.6704, 0.6733, 0.5776], ["N", 0.8328, 0.0039, 0.5762], ["N", 0.6633, 0.1705, 0.5759], ["N", 0.8357, 0.4981, 0.5764], ["N", 0.0027, 0.8348, 0.5743], ["N", 0.0042, 0.336, 0.576], ["Ga", 0.1668, 0.6657, 0.5348], ["Ga", 0.3343, 0.0012, 0.5346], ["Ga", 0.167, 0.167, 0.5357], ["Ga", 0.3332, 0.4986, 0.5367], ["Ga", 0.5003, 0.834, 0.5353], ["Ga", 0.5013, 0.3347, 0.5359], ["Ga", 0.6663, 0.6677, 0.5359], ["Ga", 0.8325, 0.0004, 0.5353], ["Ga", 0.6662, 0.1678, 0.5354], ["Ga", 0.8333, 0.4982, 0.5354], ["Ga", 0.0002, 0.8336, 0.534], ["Ga", 0.0008, 0.3336, 0.5354], ["N", 0.0, 0.5, 0.5217], ["N", 0.1667, 0.8333, 0.5217], ["N", 0.0, 0.0, 0.5217], ["N", 0.1667, 0.3333, 0.5217], ["N", 0.3333, 0.6667, 0.5217], ["N", 0.3333, 0.1667, 0.5217], ["N", 0.5, 0.5, 0.5217], ["N", 0.6667, 0.8333, 0.5217], ["N", 0.5, 0.0, 0.5217], ["N", 0.6667, 0.3333, 0.5217], ["N", 0.8333, 0.6667, 0.5217], ["N", 0.8333, 0.1667, 0.5217], ["Ga", 0.0, 0.5, 0.4806], ["Ga", 0.1667, 0.8333, 0.4806], ["Ga", 0.0, 0.0, 0.4806], ["Ga", 0.1667, 0.3333, 0.4806], ["Ga", 0.3333, 0.6667, 0.4806], ["Ga", 0.3333, 0.1667, 0.4806], ["Ga", 0.5, 0.5, 0.4806], ["Ga", 0.6667, 0.8333, 0.4806], ["Ga", 0.5, 0.0, 0.4806], ["Ga", 0.6667, 0.3333, 0.4806], ["Ga", 0.8333, 0.6667, 0.4806], ["Ga", 0.8333, 0.1667, 0.4806], ["N", 0.1667, 0.6667, 0.4671], ["N", 0.3333, 1.0, 0.4671], ["N", 0.1667, 0.1667, 0.4671], ["N", 0.3333, 0.5, 0.4671], ["N", 0.5, 0.8333, 0.4671], ["N", 0.5, 0.3333, 0.4671], ["N", 0.6667, 0.6667, 0.4671], ["N", 0.8333, 1.0, 0.4671], ["N", 0.6667, 0.1667, 0.4671], ["N", 0.8333, 0.5, 0.4671], ["N", 0.0, 0.8333, 0.4671], ["N", 1.0, 0.3333, 0.4671], ["Ga", 0.1667, 0.6667, 0.426], ["Ga", 0.3333, 1.0, 0.426], ["Ga", 0.1667, 0.1667, 0.426], ["Ga", 0.3333, 0.5, 0.426], ["Ga", 0.5, 0.8333, 0.426], ["Ga", 0.5, 0.3333, 0.426], ["Ga", 0.6667, 0.6667, 0.426], ["Ga", 0.8333, 1.0, 0.426], ["Ga", 0.6667, 0.1667, 0.426], ["Ga", 0.8333, 0.5, 0.426], ["Ga", 0.0, 0.8333, 0.426], ["Ga", 1.0, 0.3333, 0.426], ["N", 0.0, 0.5, 0.4125], ["N", 0.1667, 0.8333, 0.4125], ["N", 0.0, 0.0, 0.4125], ["N", 0.1667, 0.3333, 0.4125], ["N", 0.3333, 0.6667, 0.4125], ["N", 0.3333, 0.1667, 0.4125], ["N", 0.5, 0.5, 0.4125], ["N", 0.6667, 0.8333, 0.4125], ["N", 0.5, 0.0, 0.4125], ["N", 0.6667, 0.3333, 0.4125], ["N", 0.8333, 0.6667, 0.4125], ["N", 0.8333, 0.1667, 0.4125], ["Ga", 0.0, 0.5, 0.3714], ["Ga", 0.1667, 0.8333, 0.3714], ["Ga", 0.0, 0.0, 0.3714], ["Ga", 0.1667, 0.3333, 0.3714], ["Ga", 0.3333, 0.6667, 0.3714], ["Ga", 0.3333, 0.1667, 0.3714], ["Ga", 0.5, 0.5, 0.3714], ["Ga", 0.6667, 0.8333, 0.3714], ["Ga", 0.5, 0.0, 0.3714], ["Ga", 0.6667, 0.3333, 0.3714], ["Ga", 0.8333, 0.6667, 0.3714], ["Ga", 0.8333, 0.1667, 0.3714], ["N", 0.1667, 0.6667, 0.3579], ["N", 0.3333, 1.0, 0.3579], ["N", 0.1667, 0.1667, 0.3579], ["N", 0.3333, 0.5, 0.3579], ["N", 0.5, 0.8333, 0.3579], ["N", 0.5, 0.3333, 0.3579], ["N", 0.6667, 0.6667, 0.3579], ["N", 0.8333, 1.0, 0.3579], ["N", 0.6667, 0.1667, 0.3579], ["N", 0.8333, 0.5, 0.3579], ["N", 0.0, 0.8333, 0.3579], ["N", 1.0, 0.3333, 0.3579], ["H", 0.3333, 1.0, 0.3365], ["H", 0.1667, 0.1667, 0.3365], ["H", 0.3333, 0.5, 0.3365], ["H", 0.5, 0.8333, 0.3365], ["H", 0.6667, 0.6667, 0.3365], ["H", 0.6667, 0.1667, 0.3365], ["H", 0.8333, 0.5, 0.3365], ["H", 0.0, 0.8333, 0.3365], ["H", 1.0, 0.3333, 0.3365], ["Ga", 0.9996, 0.5022, 0.0022], ["Ga", 0.1676, 0.8311, 0.0009], ["Ga", 0.9941, 0.9968, 0.9983], ["Ga", 0.1666, 0.3367, 0.0014], ["Ga", 0.3321, 0.662, 0.9994], ["Ga", 0.3252, 0.1643, 0.0029], ["Ga", 0.5027, 0.5063, 0.0011], ["Ga", 0.6651, 0.8384, 0.9998], ["Ga", 0.4964, 0.0048, 0.9996], ["Ga", 0.6668, 0.3349, 0.0034], ["Ga", 0.8352, 0.6688, 0.0015], ["Ga", 0.8351, 0.1687, 0.9955], ["N", 0.1684, 0.666, 0.0142], ["N", 0.3304, 0.9991, 0.0148], ["N", 0.1576, 0.165, 0.0141], ["N", 0.3349, 0.5011, 0.0148], ["N", 0.496, 0.8348, 0.0118], ["N", 0.4964, 0.3345, 0.0131], ["N", 0.6701, 0.6732, 0.0136], ["N", 0.8307, 0.0015, 0.0127], ["N", 0.6663, 0.1663, 0.0137], ["N", 0.8331, 0.5026, 0.0151], ["N", 0.002, 0.8336, 0.0137], ["N", 0.9962, 0.333, 0.0124], ["Ga", 0.1676, 0.6669, 0.0549], ["Ga", 0.3334, 0.9994, 0.0552], ["Ga", 0.1643, 0.1658, 0.0547], ["Ga", 0.3335, 0.5004, 0.0551], ["Ga", 0.4994, 0.8335, 0.0539], ["Ga", 0.4993, 0.3336, 0.0549], ["Ga", 0.6676, 0.6682, 0.0548], ["Ga", 0.8334, 0.0008, 0.0538], ["Ga", 0.6672, 0.1657, 0.0544], ["Ga", 0.8338, 0.5009, 0.0556], ["Ga", 0.0009, 0.8341, 0.0546], ["Ga", 0.9983, 0.3318, 0.0541], ["N", 0.0, 0.5, 0.068], ["N", 0.1667, 0.8333, 0.068], ["N", 0.0, 0.0, 0.068], ["N", 0.1667, 0.3333, 0.068], ["N", 0.3333, 0.6667, 0.068], ["N", 0.3333, 0.1667, 0.068], ["N", 0.5, 0.5, 0.068], ["N", 0.6667, 0.8333, 0.068], ["N", 0.5, 0.0, 0.068], ["N", 0.6667, 0.3333, 0.068], ["N", 0.8333, 0.6667, 0.068], ["N", 0.8333, 0.1667, 0.068], ["Ga", 0.0, 0.5, 0.1092], ["Ga", 0.1667, 0.8333, 0.1092], ["Ga", 0.0, 0.0, 0.1092], ["Ga", 0.1667, 0.3333, 0.1092], ["Ga", 0.3333, 0.6667, 0.1092], ["Ga", 0.3333, 0.1667, 0.1092], ["Ga", 0.5, 0.5, 0.1092], ["Ga", 0.6667, 0.8333, 0.1092], ["Ga", 0.5, 0.0, 0.1092], ["Ga", 0.6667, 0.3333, 0.1092], ["Ga", 0.8333, 0.6667, 0.1092], ["Ga", 0.8333, 0.1667, 0.1092], ["N", 0.1667, 0.6667, 0.1226], ["N", 0.3333, 1.0, 0.1226], ["N", 0.1667, 0.1667, 0.1226], ["N", 0.3333, 0.5, 0.1226], ["N", 0.5, 0.8333, 0.1226], ["N", 0.5, 0.3333, 0.1226], ["N", 0.6667, 0.6667, 0.1226], ["N", 0.8333, 1.0, 0.1226], ["N", 0.6667, 0.1667, 0.1226], ["N", 0.8333, 0.5, 0.1226], ["N", 0.0, 0.8333, 0.1226], ["N", 1.0, 0.3333, 0.1226], ["Ga", 0.1667, 0.6667, 0.1638], ["Ga", 0.3333, 1.0, 0.1638], ["Ga", 0.1667, 0.1667, 0.1638], ["Ga", 0.3333, 0.5, 0.1638], ["Ga", 0.5, 0.8333, 0.1638], ["Ga", 0.5, 0.3333, 0.1638], ["Ga", 0.6667, 0.6667, 0.1638], ["Ga", 0.8333, 1.0, 0.1638], ["Ga", 0.6667, 0.1667, 0.1638], ["Ga", 0.8333, 0.5, 0.1638], ["Ga", 0.0, 0.8333, 0.1638], ["Ga", 1.0, 0.3333, 0.1638], ["N", 0.0, 0.5, 0.1772], ["N", 0.1667, 0.8333, 0.1772], ["N", 0.0, 0.0, 0.1772], ["N", 0.1667, 0.3333, 0.1772], ["N", 0.3333, 0.6667, 0.1772], ["N", 0.3333, 0.1667, 0.1772], ["N", 0.5, 0.5, 0.1772], ["N", 0.6667, 0.8333, 0.1772], ["N", 0.5, 0.0, 0.1772], ["N", 0.6667, 0.3333, 0.1772], ["N", 0.8333, 0.6667, 0.1772], ["N", 0.8333, 0.1667, 0.1772], ["Ga", 0.0, 0.5, 0.2184], ["Ga", 0.1667, 0.8333, 0.2184], ["Ga", 0.0, 0.0, 0.2184], ["Ga", 0.1667, 0.3333, 0.2184], ["Ga", 0.3333, 0.6667, 0.2184], ["Ga", 0.3333, 0.1667, 0.2184], ["Ga", 0.5, 0.5, 0.2184], ["Ga", 0.6667, 0.8333, 0.2184], ["Ga", 0.5, 0.0, 0.2184], ["Ga", 0.6667, 0.3333, 0.2184], ["Ga", 0.8333, 0.6667, 0.2184], ["Ga", 0.8333, 0.1667, 0.2184], ["N", 0.1667, 0.6667, 0.2318], ["N", 0.3333, 1.0, 0.2318], ["N", 0.1667, 0.1667, 0.2318], ["N", 0.3333, 0.5, 0.2318], ["N", 0.5, 0.8333, 0.2318], ["N", 0.5, 0.3333, 0.2318], ["N", 0.6667, 0.6667, 0.2318], ["N", 0.8333, 1.0, 0.2318], ["N", 0.6667, 0.1667, 0.2318], ["N", 0.8333, 0.5, 0.2318], ["N", 0.0, 0.8333, 0.2318], ["N", 1.0, 0.3333, 0.2318], ["H", 0.3333, 1.0, 0.2532], ["H", 0.1667, 0.1667, 0.2532], ["H", 0.3333, 0.5, 0.2532], ["H", 0.5, 0.8333, 0.2532], ["H", 0.6667, 0.6667, 0.2532], ["H", 0.6667, 0.1667, 0.2532], ["H", 0.8333, 0.5, 0.2532], ["H", 0.0, 0.8333, 0.2532], ["H", 1.0, 0.3333, 0.2532], ["O", 0.9331, 0.3397, 0.8816], ["O", 0.6727, 0.4709, 0.6779], ["Al", 0.7941, 0.0336, 0.9433], ["O", 0.599, 0.9695, 0.8075], ["Sn", 0.9254, 0.1471, 0.8787], ["Al", 0.7913, 0.0714, 0.8109], ["O", 0.9555, 0.1378, 0.9623], ["O", 0.1035, 0.276, 0.6317], ["O", 0.8409, 0.6525, 0.9618], ["O", 0.7615, 0.7681, 0.9208], ["Al", 0.3597, 0.0629, 0.7109], ["Al", 0.0969, 0.966, 0.8912], ["Al", 0.726, 0.6167, 0.7005], ["O", 0.3547, 0.1702, 0.6282], ["O", 0.0308, 0.8178, 0.9126], ["Al", 0.9611, 0.4222, 0.7907], ["O", 0.5928, 0.7597, 0.8707], ["Al", 0.6029, 0.701, 0.9396], ["Sn", 0.948, 0.6656, 0.7629], ["Al", 0.9114, 0.8593, 0.8302], ["O", 0.0826, 0.9764, 0.8139], ["Al", 0.6159, 0.1893, 0.9462], ["O", 0.0712, 0.63, 0.7931], ["Al", 0.4891, 0.0399, 0.7966], ["Al", 0.6511, 0.3551, 0.7746], ["Al", 0.9224, 0.1726, 0.6989], ["O", 0.1089, 0.1453, 0.7563], ["Al", 0.4768, 0.8538, 0.6458], ["O", 0.4754, 0.9985, 0.6276], ["O", 0.8802, 0.6944, 0.8208], ["O", 0.1212, 0.7259, 0.737], ["O", 0.8338, 0.4793, 0.9133], ["Sn", 0.5586, 0.7858, 0.8285], ["Al", 0.9942, 0.6371, 0.8315], ["O", 0.5156, 0.5541, 0.9634], ["O", 0.5389, 0.7848, 0.6751], ["O", 0.4188, 0.0869, 0.8272], ["O", 0.3865, 0.3906, 0.6809], ["Al", 0.5036, 0.2709, 0.8378], ["O", 0.3381, 0.2827, 0.8244], ["O", 0.5454, 0.5203, 0.6316], ["O", 0.0002, 0.5262, 0.9632], ["O", 0.3479, 0.209, 0.7268], ["Al", 0.3549, 0.4731, 0.9421], ["O", 0.3095, 0.6813, 0.7677], ["O", 0.7932, 0.1394, 0.8461], ["Sn", 0.4023, 0.5802, 0.6877], ["Al", 0.0155, 0.8235, 0.6435], ["Al", 0.2283, 0.9782, 0.832], ["O", 0.1657, 0.8302, 0.6252], ["O", 0.5092, 0.5768, 0.8298], ["O", 0.1494, 0.9894, 0.6601], ["O", 0.1453, 0.6028, 0.9129], ["O", 0.5705, 0.6079, 0.7133], ["Al", 0.2985, 0.8189, 0.7501], ["Al", 0.2969, 0.9905, 0.947], ["O", 0.7849, 0.0359, 0.9072], ["Al", 0.9624, 0.2032, 0.7649], ["O", 0.9476, 0.3091, 0.6786], ["Al", 0.161, 0.1221, 0.7233], ["O", 0.0388, 0.722, 0.6729], ["O", 0.3045, 0.4787, 0.7257], ["O", 0.3347, 0.8631, 0.667], ["O", 0.6847, 0.3361, 0.8559], ["Al", 0.0576, 0.783, 0.7082], ["O", 0.3055, 0.6246, 0.9611], ["O", 0.6718, 0.5807, 0.8798], ["O", 0.9599, 0.9463, 0.6266], ["O", 0.7353, 0.1394, 0.9591], ["O", 0.9466, 0.4501, 0.8271], ["Sn", 0.4907, 0.3225, 0.6565], ["O", 0.1701, 0.7956, 0.8338], ["O", 0.2735, 0.0464, 0.914], ["O", 0.6215, 0.4404, 0.7468], ["O", 0.5745, 0.1789, 0.7753], ["O", 0.8816, 0.1632, 0.7331], ["O", 0.4667, 0.0418, 0.9616], ["O", 0.558, 0.2271, 0.9164], ["O", 0.054, 0.1781, 0.8488], ["O", 0.2009, 0.8173, 0.9613], ["Al", 0.9961, 0.5131, 0.8944], ["O", 0.3445, 0.697, 0.6281], ["O", 0.6724, 0.8597, 0.9599], ["Al", 0.1695, 0.648, 0.9472], ["O", 0.0591, 0.1, 0.9057], ["O", 0.6444, 0.8673, 0.629], ["O", 0.4621, 0.6005, 0.9158], ["O", 0.3868, 0.4595, 0.7739], ["O", 0.2239, 0.57, 0.6805], ["O", 0.8556, 0.0189, 0.6741], ["O", 0.1628, 0.967, 0.7141], ["Al", 0.4084, 0.2245, 0.9055], ["Sn", 0.4465, 0.4169, 0.7336], ["Al", 0.9694, 0.3298, 0.6436], ["O", 0.2099, 0.3517, 0.9636], ["O", 0.5817, 0.3876, 0.8066], ["Al", 0.8372, 0.4982, 0.9494], ["O", 0.8738, 0.6712, 0.6256], ["O", 0.208, 0.0592, 0.8626], ["O", 0.7698, 0.7289, 0.6688], ["Al", 0.7179, 0.8547, 0.6618], ["O", 0.0916, 0.175, 0.6961], ["O", 0.4277, 0.136, 0.677], ["Al", 0.7563, 0.4839, 0.8793], ["O", 0.6664, 0.3781, 0.63], ["O", 0.3597, 0.7129, 0.8266], ["O", 0.692, 0.3537, 0.9648], ["O", 0.9363, 0.5843, 0.868], ["Sn", 0.4665, 0.5385, 0.8735], ["O", 0.8534, 0.2365, 0.7918], ["O", 0.8797, 0.6776, 0.7205], ["Al", 0.919, 0.8001, 0.9386], ["Al", 0.3291, 0.0069, 0.6481], ["Al", 0.4491, 0.4354, 0.8059], ["Al", 0.7205, 0.5621, 0.6446], ["Sn", 0.0579, 0.1051, 0.6557], ["O", 0.3235, 0.9016, 0.7848], ["O", 0.3988, 0.9506, 0.7275], ["O", 0.0394, 0.5042, 0.6293], ["Sn", 0.1402, 0.1634, 0.9438], ["O", 0.2716, 0.1163, 0.966], ["O", 0.9178, 0.8801, 0.8685], ["O", 0.8396, 0.462, 0.772], ["O", 0.9092, 0.0554, 0.788], ["O", 0.2699, 0.4052, 0.8716], ["Al", 0.2525, 0.7411, 0.8043], ["O", 0.8258, 0.2103, 0.6254], ["O", 0.4419, 0.305, 0.8719], ["Sn", 0.1786, 0.6746, 0.6532], ["O", 0.7672, 0.8889, 0.8251], ["O", 0.0034, 0.9454, 0.9609], ["O", 0.9626, 0.8445, 0.7648], ["Al", 0.0306, 0.0048, 0.7804], ["Al", 0.8325, 0.3143, 0.8492], ["Al", 0.2625, 0.5086, 0.7602], ["O", 0.3352, 0.3147, 0.925], ["Al", 0.2334, 0.2438, 0.8547], ["Al", 0.752, 0.7696, 0.8833], ["O", 0.0885, 0.3952, 0.771]]}, "structure_after_r2scan": {"lattice_angstrom": [[9.567, 5.524, 0.0], [-9.567, 5.524, 0.0], [0.0, 0.0, 47.577]], "sites_fractional": [["Ga", 0.004, 0.5003, 0.5899], ["Ga", 0.1703, 0.8336, 0.5862], ["Ga", 0.9949, 0.9938, 0.5883], ["Ga", 0.1604, 0.3246, 0.5917], ["Ga", 0.3357, 0.6679, 0.5894], ["Ga", 0.3387, 0.1695, 0.589], ["Ga", 0.5079, 0.5043, 0.5926], ["Ga", 0.6673, 0.8402, 0.591], ["Ga", 0.5003, 0.0026, 0.5892], ["Ga", 0.6683, 0.3342, 0.5919], ["Ga", 0.8401, 0.6679, 0.5872], ["Ga", 0.8305, 0.1701, 0.5894], ["N", 0.1686, 0.6651, 0.5755], ["N", 0.3346, 0.0025, 0.575], ["N", 0.1661, 0.1633, 0.5774], ["N", 0.3334, 0.4954, 0.5794], ["N", 0.5009, 0.8347, 0.5757], ["N", 0.5031, 0.3382, 0.5765], ["N", 0.6711, 0.6728, 0.5774], ["N", 0.8331, 0.0032, 0.5762], ["N", 0.6633, 0.169, 0.5758], ["N", 0.8363, 0.4975, 0.5763], ["N", 0.0031, 0.8339, 0.5743], ["N", 0.0044, 0.3353, 0.5759], ["Ga", 0.1666, 0.6656, 0.5348], ["Ga", 0.3343, 0.001, 0.5346], ["Ga", 0.1669, 0.1667, 0.5357], ["Ga", 0.3333, 0.4986, 0.5366], ["Ga", 0.5004, 0.8339, 0.5352], ["Ga", 0.5013, 0.3347, 0.5358], ["Ga", 0.6664, 0.6677, 0.5359], ["Ga", 0.8325, 0.0004, 0.5353], ["Ga", 0.6659, 0.1675, 0.5354], ["Ga", 0.8334, 0.4983, 0.5354], ["Ga", 0.0003, 0.8336, 0.534], ["Ga", 0.001, 0.3338, 0.5354], ["N", 0.0, 0.5, 0.5217], ["N", 0.1667, 0.8333, 0.5217], ["N", 0.0, 0.0, 0.5217], ["N", 0.1667, 0.3333, 0.5217], ["N", 0.3333, 0.6667, 0.5217], ["N", 0.3333, 0.1667, 0.5217], ["N", 0.5, 0.5, 0.5217], ["N", 0.6667, 0.8333, 0.5217], ["N", 0.5, 0.0, 0.5217], ["N", 0.6667, 0.3333, 0.5217], ["N", 0.8333, 0.6667, 0.5217], ["N", 0.8333, 0.1667, 0.5217], ["Ga", 0.0, 0.5, 0.4806], ["Ga", 0.1667, 0.8333, 0.4806], ["Ga", 0.0, 0.0, 0.4806], ["Ga", 0.1667, 0.3333, 0.4806], ["Ga", 0.3333, 0.6667, 0.4806], ["Ga", 0.3333, 0.1667, 0.4806], ["Ga", 0.5, 0.5, 0.4806], ["Ga", 0.6667, 0.8333, 0.4806], ["Ga", 0.5, 0.0, 0.4806], ["Ga", 0.6667, 0.3333, 0.4806], ["Ga", 0.8333, 0.6667, 0.4806], ["Ga", 0.8333, 0.1667, 0.4806], ["N", 0.1667, 0.6667, 0.4671], ["N", 0.3333, 1.0, 0.4671], ["N", 0.1667, 0.1667, 0.4671], ["N", 0.3333, 0.5, 0.4671], ["N", 0.5, 0.8333, 0.4671], ["N", 0.5, 0.3333, 0.4671], ["N", 0.6667, 0.6667, 0.4671], ["N", 0.8333, 1.0, 0.4671], ["N", 0.6667, 0.1667, 0.4671], ["N", 0.8333, 0.5, 0.4671], ["N", 0.0, 0.8333, 0.4671], ["N", 1.0, 0.3333, 0.4671], ["Ga", 0.1667, 0.6667, 0.426], ["Ga", 0.3333, 1.0, 0.426], ["Ga", 0.1667, 0.1667, 0.426], ["Ga", 0.3333, 0.5, 0.426], ["Ga", 0.5, 0.8333, 0.426], ["Ga", 0.5, 0.3333, 0.426], ["Ga", 0.6667, 0.6667, 0.426], ["Ga", 0.8333, 1.0, 0.426], ["Ga", 0.6667, 0.1667, 0.426], ["Ga", 0.8333, 0.5, 0.426], ["Ga", 0.0, 0.8333, 0.426], ["Ga", 1.0, 0.3333, 0.426], ["N", 0.0, 0.5, 0.4125], ["N", 0.1667, 0.8333, 0.4125], ["N", 0.0, 0.0, 0.4125], ["N", 0.1667, 0.3333, 0.4125], ["N", 0.3333, 0.6667, 0.4125], ["N", 0.3333, 0.1667, 0.4125], ["N", 0.5, 0.5, 0.4125], ["N", 0.6667, 0.8333, 0.4125], ["N", 0.5, 0.0, 0.4125], ["N", 0.6667, 0.3333, 0.4125], ["N", 0.8333, 0.6667, 0.4125], ["N", 0.8333, 0.1667, 0.4125], ["Ga", 0.0, 0.5, 0.3714], ["Ga", 0.1667, 0.8333, 0.3714], ["Ga", 0.0, 0.0, 0.3714], ["Ga", 0.1667, 0.3333, 0.3714], ["Ga", 0.3333, 0.6667, 0.3714], ["Ga", 0.3333, 0.1667, 0.3714], ["Ga", 0.5, 0.5, 0.3714], ["Ga", 0.6667, 0.8333, 0.3714], ["Ga", 0.5, 0.0, 0.3714], ["Ga", 0.6667, 0.3333, 0.3714], ["Ga", 0.8333, 0.6667, 0.3714], ["Ga", 0.8333, 0.1667, 0.3714], ["N", 0.1667, 0.6667, 0.3579], ["N", 0.3333, 1.0, 0.3579], ["N", 0.1667, 0.1667, 0.3579], ["N", 0.3333, 0.5, 0.3579], ["N", 0.5, 0.8333, 0.3579], ["N", 0.5, 0.3333, 0.3579], ["N", 0.6667, 0.6667, 0.3579], ["N", 0.8333, 1.0, 0.3579], ["N", 0.6667, 0.1667, 0.3579], ["N", 0.8333, 0.5, 0.3579], ["N", 0.0, 0.8333, 0.3579], ["N", 1.0, 0.3333, 0.3579], ["H", 0.3333, 1.0, 0.3365], ["H", 0.1667, 0.1667, 0.3365], ["H", 0.3333, 0.5, 0.3365], ["H", 0.5, 0.8333, 0.3365], ["H", 0.6667, 0.6667, 0.3365], ["H", 0.6667, 0.1667, 0.3365], ["H", 0.8333, 0.5, 0.3365], ["H", 0.0, 0.8333, 0.3365], ["H", 1.0, 0.3333, 0.3365], ["Ga", 0.0004, 0.5011, 0.0018], ["Ga", 0.1673, 0.8296, 0.0006], ["Ga", 0.9943, 0.9974, 0.997], ["Ga", 0.1682, 0.3353, 0.0001], ["Ga", 0.3323, 0.6612, 0.9993], ["Ga", 0.3262, 0.1624, 0.0029], ["Ga", 0.5031, 0.5052, 0.001], ["Ga", 0.6655, 0.8366, 0.9997], ["Ga", 0.497, 0.0024, 1.0], ["Ga", 0.6673, 0.3337, 0.0029], ["Ga", 0.836, 0.6675, 0.001], ["Ga", 0.8342, 0.1664, 0.9961], ["N", 0.1682, 0.665, 0.0142], ["N", 0.3307, 0.997, 0.0148], ["N", 0.1586, 0.1641, 0.0136], ["N", 0.335, 0.4995, 0.0145], ["N", 0.4971, 0.8334, 0.012], ["N", 0.4975, 0.3336, 0.013], ["N", 0.6709, 0.6719, 0.0134], ["N", 0.831, 0.0001, 0.0126], ["N", 0.6666, 0.1654, 0.0137], ["N", 0.8336, 0.5013, 0.0148], ["N", 0.0019, 0.8332, 0.0133], ["N", 0.9979, 0.3319, 0.012], ["Ga", 0.1674, 0.6669, 0.0548], ["Ga", 0.3331, 0.9989, 0.0552], ["Ga", 0.1641, 0.1658, 0.0544], ["Ga", 0.3331, 0.5, 0.0549], ["Ga", 0.4994, 0.8333, 0.0539], ["Ga", 0.4995, 0.3336, 0.0547], ["Ga", 0.6677, 0.6681, 0.0546], ["Ga", 0.8336, 0.0006, 0.0537], ["Ga", 0.6671, 0.1657, 0.0544], ["Ga", 0.8339, 0.5008, 0.0554], ["Ga", 0.0008, 0.8341, 0.0543], ["Ga", 0.999, 0.3319, 0.0539], ["N", 0.0, 0.5, 0.068], ["N", 0.1667, 0.8333, 0.068], ["N", 0.0, 0.0, 0.068], ["N", 0.1667, 0.3333, 0.068], ["N", 0.3333, 0.6667, 0.068], ["N", 0.3333, 0.1667, 0.068], ["N", 0.5, 0.5, 0.068], ["N", 0.6667, 0.8333, 0.068], ["N", 0.5, 0.0, 0.068], ["N", 0.6667, 0.3333, 0.068], ["N", 0.8333, 0.6667, 0.068], ["N", 0.8333, 0.1667, 0.068], ["Ga", 0.0, 0.5, 0.1092], ["Ga", 0.1667, 0.8333, 0.1092], ["Ga", 0.0, 0.0, 0.1092], ["Ga", 0.1667, 0.3333, 0.1092], ["Ga", 0.3333, 0.6667, 0.1092], ["Ga", 0.3333, 0.1667, 0.1092], ["Ga", 0.5, 0.5, 0.1092], ["Ga", 0.6667, 0.8333, 0.1092], ["Ga", 0.5, 0.0, 0.1092], ["Ga", 0.6667, 0.3333, 0.1092], ["Ga", 0.8333, 0.6667, 0.1092], ["Ga", 0.8333, 0.1667, 0.1092], ["N", 0.1667, 0.6667, 0.1226], ["N", 0.3333, 1.0, 0.1226], ["N", 0.1667, 0.1667, 0.1226], ["N", 0.3333, 0.5, 0.1226], ["N", 0.5, 0.8333, 0.1226], ["N", 0.5, 0.3333, 0.1226], ["N", 0.6667, 0.6667, 0.1226], ["N", 0.8333, 1.0, 0.1226], ["N", 0.6667, 0.1667, 0.1226], ["N", 0.8333, 0.5, 0.1226], ["N", 0.0, 0.8333, 0.1226], ["N", 1.0, 0.3333, 0.1226], ["Ga", 0.1667, 0.6667, 0.1638], ["Ga", 0.3333, 1.0, 0.1638], ["Ga", 0.1667, 0.1667, 0.1638], ["Ga", 0.3333, 0.5, 0.1638], ["Ga", 0.5, 0.8333, 0.1638], ["Ga", 0.5, 0.3333, 0.1638], ["Ga", 0.6667, 0.6667, 0.1638], ["Ga", 0.8333, 1.0, 0.1638], ["Ga", 0.6667, 0.1667, 0.1638], ["Ga", 0.8333, 0.5, 0.1638], ["Ga", 0.0, 0.8333, 0.1638], ["Ga", 1.0, 0.3333, 0.1638], ["N", 0.0, 0.5, 0.1772], ["N", 0.1667, 0.8333, 0.1772], ["N", 0.0, 0.0, 0.1772], ["N", 0.1667, 0.3333, 0.1772], ["N", 0.3333, 0.6667, 0.1772], ["N", 0.3333, 0.1667, 0.1772], ["N", 0.5, 0.5, 0.1772], ["N", 0.6667, 0.8333, 0.1772], ["N", 0.5, 0.0, 0.1772], ["N", 0.6667, 0.3333, 0.1772], ["N", 0.8333, 0.6667, 0.1772], ["N", 0.8333, 0.1667, 0.1772], ["Ga", 0.0, 0.5, 0.2184], ["Ga", 0.1667, 0.8333, 0.2184], ["Ga", 0.0, 0.0, 0.2184], ["Ga", 0.1667, 0.3333, 0.2184], ["Ga", 0.3333, 0.6667, 0.2184], ["Ga", 0.3333, 0.1667, 0.2184], ["Ga", 0.5, 0.5, 0.2184], ["Ga", 0.6667, 0.8333, 0.2184], ["Ga", 0.5, 0.0, 0.2184], ["Ga", 0.6667, 0.3333, 0.2184], ["Ga", 0.8333, 0.6667, 0.2184], ["Ga", 0.8333, 0.1667, 0.2184], ["N", 0.1667, 0.6667, 0.2318], ["N", 0.3333, 1.0, 0.2318], ["N", 0.1667, 0.1667, 0.2318], ["N", 0.3333, 0.5, 0.2318], ["N", 0.5, 0.8333, 0.2318], ["N", 0.5, 0.3333, 0.2318], ["N", 0.6667, 0.6667, 0.2318], ["N", 0.8333, 1.0, 0.2318], ["N", 0.6667, 0.1667, 0.2318], ["N", 0.8333, 0.5, 0.2318], ["N", 0.0, 0.8333, 0.2318], ["N", 1.0, 0.3333, 0.2318], ["H", 0.3333, 1.0, 0.2532], ["H", 0.1667, 0.1667, 0.2532], ["H", 0.3333, 0.5, 0.2532], ["H", 0.5, 0.8333, 0.2532], ["H", 0.6667, 0.6667, 0.2532], ["H", 0.6667, 0.1667, 0.2532], ["H", 0.8333, 0.5, 0.2532], ["H", 0.0, 0.8333, 0.2532], ["H", 1.0, 0.3333, 0.2532], ["O", 0.9406, 0.3359, 0.8811], ["O", 0.674, 0.4666, 0.6775], ["Al", 0.8013, 0.0301, 0.9434], ["O", 0.6053, 0.9633, 0.8071], ["Sn", 0.9332, 0.1439, 0.8785], ["Al", 0.797, 0.0643, 0.8104], ["O", 0.9628, 0.1293, 0.9627], ["O", 0.1022, 0.2721, 0.6313], ["O", 0.8413, 0.6473, 0.9612], ["O", 0.7643, 0.7633, 0.9202], ["Al", 0.3639, 0.0574, 0.7102], ["Al", 0.1003, 0.9578, 0.8907], ["Al", 0.7289, 0.612, 0.7003], ["O", 0.3563, 0.1661, 0.6278], ["O", 0.0303, 0.808, 0.9114], ["Al", 0.9661, 0.4155, 0.7902], ["O", 0.5984, 0.7543, 0.8701], ["Al", 0.6062, 0.6967, 0.9393], ["Sn", 0.9528, 0.6611, 0.7633], ["Al", 0.9167, 0.8508, 0.8292], ["O", 0.0895, 0.9696, 0.8135], ["Al", 0.6211, 0.1828, 0.9461], ["O", 0.0771, 0.6235, 0.7926], ["Al", 0.4954, 0.0334, 0.7962], ["Al", 0.6569, 0.3488, 0.7745], ["Al", 0.9229, 0.166, 0.6991], ["O", 0.1164, 0.1419, 0.756], ["Al", 0.4773, 0.849, 0.6457], ["O", 0.4748, 0.9929, 0.6273], ["O", 0.8886, 0.6876, 0.8188], ["O", 0.1249, 0.7225, 0.737], ["O", 0.8367, 0.4731, 0.9126], ["Sn", 0.5644, 0.7795, 0.8282], ["Al", 0.0013, 0.6301, 0.8307], ["O", 0.5196, 0.5485, 0.9629], ["O", 0.5375, 0.7754, 0.6746], ["O", 0.4248, 0.0798, 0.8267], ["O", 0.3816, 0.383, 0.6781], ["Al", 0.5095, 0.2636, 0.8372], ["O", 0.3436, 0.2754, 0.824], ["O", 0.5493, 0.5217, 0.631], ["O", 0.0018, 0.5232, 0.9627], ["O", 0.3532, 0.206, 0.7255], ["Al", 0.3637, 0.4623, 0.9409], ["O", 0.3137, 0.6758, 0.7666], ["O", 0.8013, 0.1328, 0.8458], ["Sn", 0.4014, 0.5704, 0.687], ["Al", 0.0176, 0.8216, 0.6435], ["Al", 0.2347, 0.9705, 0.8316], ["O", 0.1677, 0.8295, 0.6252], ["O", 0.515, 0.5705, 0.8294], ["O", 0.1509, 0.9875, 0.6599], ["O", 0.149, 0.5992, 0.9127], ["O", 0.5704, 0.5976, 0.7126], ["Al", 0.3037, 0.8147, 0.7495], ["Al", 0.3033, 0.9863, 0.9472], ["O", 0.7943, 0.0337, 0.9073], ["Al", 0.9678, 0.197, 0.7648], ["O", 0.9491, 0.3024, 0.6786], ["Al", 0.166, 0.1182, 0.7228], ["O", 0.0402, 0.7193, 0.6729], ["O", 0.3061, 0.4697, 0.7253], ["O", 0.3355, 0.8589, 0.6669], ["O", 0.6912, 0.3293, 0.8551], ["Al", 0.059, 0.7785, 0.7084], ["O", 0.3086, 0.6257, 0.9613], ["O", 0.6773, 0.5746, 0.8789], ["O", 0.9629, 0.945, 0.6264], ["O", 0.7439, 0.1375, 0.9591], ["O", 0.9539, 0.4434, 0.8266], ["Sn", 0.4933, 0.3174, 0.6561], ["O", 0.1769, 0.7883, 0.8333], ["O", 0.2755, 0.0384, 0.9142], ["O", 0.6251, 0.4339, 0.7471], ["O", 0.5797, 0.1725, 0.7749], ["O", 0.8834, 0.1537, 0.7333], ["O", 0.4722, 0.0355, 0.9617], ["O", 0.5613, 0.2137, 0.9159], ["O", 0.0615, 0.1717, 0.8489], ["O", 0.2019, 0.814, 0.9611], ["Al", 0.0009, 0.5095, 0.894], ["O", 0.344, 0.6938, 0.6278], ["O", 0.6769, 0.8557, 0.9596], ["Al", 0.1725, 0.6451, 0.947], ["O", 0.0663, 0.0949, 0.905], ["O", 0.6457, 0.8649, 0.629], ["O", 0.4669, 0.5937, 0.9153], ["O", 0.3912, 0.4546, 0.7738], ["O", 0.2246, 0.5633, 0.68], ["O", 0.8556, 0.0136, 0.6741], ["O", 0.1674, 0.9628, 0.7137], ["Al", 0.4137, 0.214, 0.9047], ["Sn", 0.4509, 0.4119, 0.7341], ["Al", 0.9697, 0.3262, 0.6437], ["O", 0.2159, 0.3473, 0.9622], ["O", 0.5873, 0.3813, 0.8064], ["Al", 0.8389, 0.4937, 0.9487], ["O", 0.8754, 0.6697, 0.6256], ["O", 0.214, 0.0506, 0.8624], ["O", 0.771, 0.7248, 0.6689], ["Al", 0.7175, 0.8494, 0.6618], ["O", 0.0927, 0.1692, 0.696], ["O", 0.4313, 0.131, 0.6764], ["Al", 0.7613, 0.4773, 0.8783], ["O", 0.6663, 0.3759, 0.6295], ["O", 0.3664, 0.7063, 0.8257], ["O", 0.6943, 0.3483, 0.9641], ["O", 0.9408, 0.5782, 0.8671], ["Sn", 0.4726, 0.5322, 0.8729], ["O", 0.8576, 0.2296, 0.7916], ["O", 0.8816, 0.6723, 0.7205], ["Al", 0.9222, 0.7941, 0.9378], ["Al", 0.3299, 0.0024, 0.6477], ["Al", 0.4543, 0.4286, 0.8056], ["Al", 0.7212, 0.5602, 0.6444], ["Sn", 0.0595, 0.103, 0.6557], ["O", 0.3293, 0.8959, 0.7843], ["O", 0.4044, 0.9468, 0.7271], ["O", 0.0395, 0.5013, 0.6293], ["Sn", 0.1463, 0.1554, 0.9432], ["O", 0.2789, 0.1133, 0.9659], ["O", 0.9225, 0.8722, 0.8675], ["O", 0.8452, 0.4563, 0.7715], ["O", 0.9171, 0.0502, 0.7881], ["O", 0.2766, 0.3984, 0.871], ["Al", 0.2588, 0.7341, 0.8034], ["O", 0.8257, 0.2107, 0.6251], ["O", 0.4479, 0.2957, 0.8713], ["Sn", 0.1794, 0.6706, 0.6533], ["O", 0.7717, 0.8791, 0.8238], ["O", 0.0103, 0.9389, 0.96], ["O", 0.9701, 0.8414, 0.7642], ["Al", 0.0394, 0.0015, 0.78], ["Al", 0.8392, 0.3077, 0.8485], ["Al", 0.2663, 0.5025, 0.7598], ["O", 0.3427, 0.3059, 0.9241], ["Al", 0.2407, 0.2361, 0.8545], ["Al", 0.7572, 0.7631, 0.8827], ["O", 0.0929, 0.3884, 0.7707]]}, "definitions": "The barrier for holes is the channel's valence edge less the insulator's, and that for electrons is the insulator's conduction edge less the channel's. By our own rule, the glass's valence edge passes over one filled level for every 20 anions, which in oxides usually puts it 0.2 to 0.7 eV under the highest, and with nitrogen can put it further. Its conduction edge passes over up to as many empty levels that are spread over fewer than ten atoms.", "run_times": ["r²SCAN and HSE06 on the channel's crystal (4 atoms): 11 s on 16 vCPUs (Intel Xeon).", "melt, quench and vibrations of the glass with PET-MAD, 6 runs (117 atoms): 1,785 to 2,084 s each on 4 vCPUs (AMD EPYC, Intel Xeon).", "r²SCAN relaxation of the glass in the DFT code, 6 runs (117 atoms): 78 to 272 s each on 16 vCPUs (AMD EPYC).", "levels of the glass in the DFT code, once with HSE06 and twice with dielectric-dependent PBE0, 6 runs (117 atoms): 164 to 583 s each on 16 vCPUs (AMD EPYC, Intel Xeon).", "melt and quench of the insulator on the channel with PET-MAD, 10 runs (307 atoms): 689 to 3,049 s each on 16 vCPUs (AMD EPYC, Intel Xeon).", "r²SCAN relaxation of the stack in the DFT code, 10 runs (397 atoms): 289 to 475 s each on 16 vCPUs (AMD EPYC, Intel Xeon)."]}